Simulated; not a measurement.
{"formula": "BaAg2Bi2", "space_group": "I4/mmm", "property": "relaxed structure and formation energy", "method": {"name": "r²SCAN+rVV10", "program": "our DFT code"}, "notes": ["A learned potential took the relaxation's first steps, and DFT finished it. No distortion of lower symmetry was looked for, except any that an order of spins or orbitals brings, so the crystal may be unstable against one.", "The values with spin–orbit coupling rest on a further run, with no atom moved. All the others leave it out. In our tests on six compounds, our DFT code and VASP differed by 0.01 eV per atom on average in the coupling's effect on the formation energy.", "The hull is built from a list of measured and predicted phases of these elements, in the same method. Most of those were relaxed by a learned potential and then loosely by DFT, which in a few left the potential's cell as it was.", "In our tests the cohesive energies of 22 transition metals missed by 0.4 eV per atom on average, and a compound carries its elements' errors in proportion.", "Without spin–orbit coupling, which lowers free atoms of Tl, Pb, Bi and Po, the cohesive energy is too high.", "The states at the Fermi level are averaged over about 0.1 eV.", "The formation energy is relative to bcc Ba, fcc Ag and rhombohedral Bi."], "structure": {"cell": {"a": 4.842, "c": 12.554}, "sites": [["Ba", "2a", 0, 0, 0], ["Ag", "4d", 0, 0.5, 0.25], ["Bi", "4e", 0, 0, 0.3765]], "relaxed_in": "r²SCAN+rVV10", "before_relaxation": {"source": "a calculated one from the Alexandria database", "space_group": "I4/mmm", "cell": {"a": 4.906, "c": 12.794}, "sites": [["Ba", "2a", 0, 0, 0], ["Ag", "4d", 0, 0.5, 0.25], ["Bi", "4e", 0, 0, 0.3761]]}}, "values": {"formation_energy_eV_per_atom": -0.424, "energy_above_hull_meV_per_atom": 66, "cohesive_energy_eV_per_atom": 3.16, "band_gap_eV": 0.0, "states_at_fermi_level_per_eV_per_atom": 0.43, "unenhanced_sommerfeld_coefficient_mJ_per_K2_per_mol_of_atoms": 1.02, "density_g_per_cm3": 8.7, "volume_Å3_per_atom": 29.43, "magnetic_order": "none", "formation_energy_with_spin_orbit_eV_per_atom": -0.414, "band_gap_with_spin_orbit_eV": 0.0, "states_at_fermi_level_with_spin_orbit_per_eV_per_atom": 0.47, "dimensions_of_bonding": 3, "is_polar": false, "nearest_neighbours_Å": {"Ag–Bi": 2.9, "Ba–Bi": 3.76}, "neighbours": {"Ba": "8 Bi at 3.76 Å and 8 Ag at 3.96 Å", "Ag": "4 Bi at 2.90 Å, 4 Ag at 3.42 Å and 4 Ba at 3.96 Å", "Bi": "4 Ag at 2.90 Å, 1 Bi at 3.10 Å and 4 Ba at 3.76 Å"}, "lowest_mixture_of_other_formulas": [{"formula": "BaBi2", "space_group": "P2_1/m", "share_of_atoms": 0.6, "formation_energy_eV_per_atom": -0.817, "structure_is_by_analogy": true}, {"formula": "Ag", "share_of_atoms": 0.4}], "energy_above_that_mixture_meV_per_atom": 66}, "notes_on_the_results": {"notes": ["Another structure of this formula, one from OQMD in space group P4/nmm, lies 47 meV per atom below the crystal. That structure has a formation energy of −0.472 eV per atom and 28.8 Å³ per atom, and is listed with 10 atoms in its primitive cell. On its own mesh of k-points, that structure's gap is zero in r²SCAN+rVV10.", "The relaxed crystal is itself among the listed phases, one built by analogy with a form of BaAg₂As₂.", "No lower state came from starting with parallel spins."], "on_the_method": {"known_error": "On compounds with a large volume per atom in our tests, it missed measured formation enthalpies by 0.06 eV per atom and volumes by 1.7% on average. Its competing phases and elements may have used any of our builds. Put on one zero, their energies agreed within 0.13 meV per atom in nine of ten, but about one magnetic run in fifty ended in another state."}}, "run_times": {"relaxation_and_ground_state": ["The learned potential PET-MAD, first guess at the structure, which DFT may not use (5 atoms): 8 s on 4 vCPUs (Intel Xeon).", "Our DFT code, r²SCAN+rVV10 single point, 5 runs (5 atoms): from 5 s (200 k-points, light settings) to 14 s (576 k-points) on 4 vCPUs (Intel Xeon), summing to 44 s.", "Our DFT code, r²SCAN+rVV10 relaxation (5 atoms, 243 k-points, 4 steps): 11 s on 4 vCPUs (Intel Xeon).", "Our DFT code, r²SCAN+rVV10 single point with band energies (5 atoms, 288 k-points, bands at 153 k-points): 10 s on 4 vCPUs (Intel Xeon).", "Our DFT code, r²SCAN+rVV10 single point with density of states (5 atoms, 147 k-points, 1,176-point k-mesh for the density of states): 15 s on 4 vCPUs (Intel Xeon).", "Our DFT code, r²SCAN+rVV10+SOC single point with density of states (5 atoms, 147 k-points, 1,176-point k-mesh for the density of states): 8 s on 16 vCPUs (AMD EPYC).", "Together these used 8.0 vCPU-minutes."]}}